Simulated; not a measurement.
{"formula": "C15H13F2NO4", "space_group": "P-1", "property": "refractive index and optical absorption", "method": {"name": "r²SCAN+rVV10 by independent particles, moved to HSE06's gap, without excitons, local fields, phonons or spin–orbit coupling", "program": "dft", "known_error": "In our tests on three crystals of molecules or rare-gas atoms the refractive index was 6 to 9% too high, partly because their relaxed cells are denser than the measured ones."}, "notes": ["Local fields, which are strong in a molecule or a molecular ion, would lower the index most along its bonds, and can halve the birefringence, though they hardly changed a carbonate's.", "The onsets rest on HSE06's gap, which is too narrow in such crystals, and leave out excitons, which lower a real edge and so take back much of that error, or reverse it. In our two tests, that gap lay 0.3 and 0.4 eV above the measured edge of absorption.", "Coordinates of k are in the reciprocal axes of the conventional cell.", "The remaining notes are on the crystal's structure and ground state.", "In a crystal of molecules, the gap in r²SCAN+rVV10 was typically 35 to 45% narrower than by G₀W₀ in our tests."], "structure": {"cell": {"a": 5.59, "b": 6.916, "c": 16.84, "alpha": 80.51, "beta": 88.15, "gamma": 81.95}, "sites": [["C", "2i", 0.0034, 0.2487, 0.0208], ["C", "2i", 0.0546, 0.2607, 0.8017], ["C", "2i", 0.0747, 0.7089, 0.0627], ["C", "2i", 0.092, 0.7535, 0.8385], ["C", "2i", 0.1402, 0.1522, 0.1814], ["C", "2i", 0.1613, 0.7047, 0.9184], ["C", "2i", 0.1694, 0.007, 0.5906], ["C", "2i", 0.1886, 0.6607, 0.2212], ["C", "2i", 0.238, 0.158, 0.0409], ["C", "2i", 0.2315, 0.4376, 0.3534], ["C", "2i", 0.2574, 0.6404, 0.3074], ["C", "2i", 0.2593, 0.4189, 0.4453], ["C", "2i", 0.3053, 0.1089, 0.121], ["C", "2i", 0.3083, 0.1786, 0.5652], ["C", "2i", 0.3472, 0.6096, 0.1625], ["H", "2i", -0.0208, 0.0478, 0.5748], ["H", "2i", 0.1433, 0.749, 0.337], ["H", "2i", 0.1925, 0.1129, 0.2439], ["H", "2i", 0.184, 0.963, 0.6557], ["H", "2i", 0.2193, 0.7221, 0.7908], ["H", "2i", 0.2419, 0.88, 0.5624], ["H", "2i", 0.2375, 0.3089, 0.5916], ["H", "2i", 0.3412, 0.6315, 0.9352], ["H", "2i", 0.3662, 0.1282, -0.0065], ["H", "2i", 0.4453, 0.6638, 0.3118], ["H", "2i", 0.4853, 0.0349, 0.1371], ["H", "2i", 0.5003, 0.1393, 0.5787], ["H", "2i", 0.5328, 0.5508, 0.1781], ["O", "2i", 0.0988, 0.2377, 0.8844], ["O", "2i", 0.2239, 0.2106, 0.7595], ["O", "2i", 0.2424, 0.5617, 0.4789], ["O", "2i", 0.2936, 0.2306, 0.4777], ["N", "2i", 0.2932, 0.6317, 0.0833], ["F", "2i", 0.008, 0.3881, 0.3406], ["F", "2i", 0.3959, 0.2984, 0.3249]], "relaxed_in": "r²SCAN+rVV10", "starting_structure": "a measured one from the Crystallography Open Database"}, "values": {"refractive_index_at_long_wavelengths": 1.77, "electronic_permittivity": 3.13, "refractive_index_at_589_nm": 1.84, "refractive_index_at_589_nm_by_polarisation": {"at 23° from b": 1.57, "at 31° from a": 1.85, "nearly perpendicular to the ab plane": 2.07}, "birefringence_at_long_wavelengths": 0.389, "birefringence_at_589_nm": 0.5, "abbe_number": 12, "onset_of_direct_absorption_at_1_per_μm_eV": 3.42, "onset_above_band_gap_eV": 0.08, "onset_of_direct_absorption_at_10_per_μm_eV": 3.51, "direct_absorption_at_589_nm_per_μm": 0, "efficiency_of_an_ideal_solar_cell_0.5_μm_thick_by_direct_absorption_percent": 1.6}, "ground_state": {"method": "r²SCAN+rVV10", "program": "dft", "energy_above_hull_meV_per_atom": 268, "magnetic_order": "none"}, "notes_on_the_results": {"notes": ["Every transition is moved up by 0.71 eV, which makes the least direct gap 3.42 eV, as in HSE06. The band gap in HSE06 is 3.34 eV, and without phonons nothing is absorbed between the two.", "The transition across r²SCAN+rVV10's least direct gap, at a point near k = (0.51, 0.08, 0.53), is weak: its Kane energy 2|p|²/m is 0.18 eV, as a mean over polarisations. The first transition at that point whose mean Kane energy is 1 eV or more lies 0.12 eV higher. But absorption is strong just above that gap, so the transition across the least direct gap doesn't describe the edge.", "Some polarisation reaches 1 per μm at 3.42 eV, and at 4.09 eV all of them do, a spread of 0.67 eV. The first polarisation lies at 13° from c and the last at 21° from b, 66° apart.", "Up to 10 eV, the mean ε₂, smoothed by 0.1 eV, has 5 peaks, of which the lowest in energy and the most prominent are 3.1 at 3.7 eV, 1.7 at 5.4 eV, 2.8 at 6.4 eV and 2.2 at 7.0 eV.", "The remaining notes are on the crystal's structure and ground state.", "Its volume ends 7% smaller than in the measured structure from which it began. The calculation leaves out thermal and zero-point expansion."]}, "run_times": {"this_property": ["HSE06 single point with band energies (70 atoms, 16 k-points, bands at 5 k-points): 22 s on 32 vCPUs (AMD EPYC).", "r²SCAN+rVV10 single point with independent-particle optics (70 atoms, 32 k-points, 16-point k-mesh for the optics, 276 bands, k·p interpolation between the k-points): 40 s on 16 vCPUs (AMD EPYC).", "r²SCAN+rVV10 single point with independent-particle optics (70 atoms, 32 k-points, 1 k-point for the optics, 96 empty bands): 36 s on 16 vCPUs (AMD EPYC).", "Together these used 32 vCPU-minutes."]}}